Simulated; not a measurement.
{"formula": "Pt6Si5", "space_group": "P2_1/m", "property": "phonon-limited electrical resistivity", "method": {"name": "Harmonic phonons and their coupling to the electrons by linear response in PBEsol, without spin–orbit coupling, and then the Boltzmann equation, whose result our own script scales to the converged plasma energy", "program": "dft", "known_error": "In our tests on 16 compounds, which were without spin–orbit coupling, it gave 0.45 to 1.6 times the measured resistivities, and typically 0.75 times."}, "notes": ["The mesh of phonons stands for a supercell 12 Å wide. The electrons' smearing of 0.4 eV, with which the phonons were calculated, can hide a weak charge-density wave. For the sums over the Fermi surface, the phonons and their coupling were interpolated onto a much denser mesh.", "The resistivity that is given without an axis is the inverse of the conductivity's mean over directions, the mean free path is a mean too, and the plasma energy a root mean square.", "Spin–orbit coupling is left out, which may matter with Pt.", "In our tests on 19 superconductors, which were without spin–orbit coupling, λ in PBEsol missed the value inferred from experiment by a factor of 1.4 on average.", "It's in PBEsol since the DFT code's linear response in r²SCAN, as we've set it up, could have outlasted the time that we give a run."], "structure": {"cell": {"a": 6.187, "b": 3.522, "c": 15.468, "beta": 93.44}, "sites": [["Pt", "2e", 0.0078, 0.25, 0.2816], ["Pt", "2e", 0.1978, 0.25, 0.9987], ["Pt", "2e", 0.2805, 0.25, 0.8218], ["Pt", "2e", 0.3409, 0.25, 0.1737], ["Pt", "2e", 0.5285, 0.25, 0.577], ["Pt", "2e", 0.8517, 0.25, 0.4479], ["Si", "2e", 0.2221, 0.25, 0.4265], ["Si", "2e", 0.2314, 0.25, 0.6649], ["Si", "2e", 0.5648, 0.25, 0.9356], ["Si", "2e", 0.6845, 0.25, 0.7206], ["Si", "2e", 0.9458, 0.25, 0.1198]], "relaxed_in": "r²SCAN", "starting_structure": "a calculated one from the Materials Project"}, "values": {"resistivity_300K_microohm_cm": 43, "principal_resistivity_300K_microohm_cm": [22, 62, 140], "directions_of_principal_resistivity": ["along b", "at 20° to a", "at 16° to c"], "resistivity_rise_300K_percent_per_K": 0.35, "resistivity_77K_microohm_cm": 8.9, "resistivity_of_8nm_wire_along_best_of_three_axes_300K_microohm_cm": 30, "current_weighted_mean_free_path_300K_nm": 8.3, "drude_lifetime_300K_fs": 12, "electronic_thermal_conductivity_by_wiedemann_franz_300K_W_per_m_K": 17, "plasma_energy_eV": 3.0, "principal_plasma_energy_eV": [1.7, 2.5, 4.2], "directions_of_principal_plasma_energy": ["at 13° to c", "at 17° to a", "along b"], "root_mean_square_fermi_speed_1e6_m_per_s": 0.65, "states_of_both_spins_at_fermi_level_per_eV_per_atom": 0.13, "electron_phonon_coupling_lambda": 0.31, "transport_electron_phonon_coupling": 0.36, "phonon_energy_below_which_half_of_the_transport_coupling_lies_meV": 8.1, "phonon_energy_below_which_half_of_the_resistivity_at_77K_lies_meV": 6.8}, "ground_state": {"method": "r²SCAN", "program": "dft", "energy_above_hull_meV_per_atom": 0, "magnetic_order": "none"}, "notes_on_the_results": {"notes": ["The values aren't for the structure given, but for the one to which it relaxes again in PBEsol, where its volume is 1.1% smaller.", "In μΩ cm, the resistivity is 1207 times the transport coupling, λ_tr, over the square of the plasma energy in eV, times 0.97 for how fully 300 K excites the phonons, and times 0.93 for the rest: the current favours the states that scatter least, and the bands change within kT of the Fermi level. The rise with temperature and the value at 77 K are by Ziman's formula, which at 77 K lay 10 to 80% above the full Boltzmann equation in our tests.", "The wire is a square one along b, the best of three directions at right angles, whose walls scatter every electron diffusely. Wires in other directions may differ: in our two tests on cubic metals, they gave up to 7% more in NiAl, and about twice as much in ReO₃.", "The mean free path isn't scaled to the converged plasma energy, and its convergence with the mesh for the Fermi surface wasn't checked. With an eighth of the points on the mesh for the Fermi surface, the resistivity comes out within 1%, and changes by up to 2% along single directions, and the wire's differs by 1%. The full mesh's density of states is within 3% of the converged one. The phonons' own mesh wasn't refined. At q = (0, 0, 0.5), q = (0, 0.5, 0), q = (0, 0.5, 0.5), q = (0.5, 0, 0), q = (0.5, 0, −0.5) and q = (0.5, 0.5, −0.5) in the reciprocal axes of the cell that is given, where a distortion would double the primitive cell, the phonons are merely interpolated, so an instability there could be missed."]}, "run_times": {"this_property": ["PBEsol single point (22 atoms, 30 k-points): 11 s on 4 vCPUs (Intel Xeon).", "PBEsol single point (22 atoms, 280 k-points): 31 s on 16 vCPUs (Intel Xeon).", "PBEsol relaxation (22 atoms, 120 k-points, 6 steps): 27 s on 16 vCPUs (Intel Xeon).", "PBEsol DFPT electron–phonon coupling with its ground state, Boltzmann resistivity and Eliashberg equations (22 atoms, 162 k-points, 6-point q-mesh, 3,072-point fine k- and q-mesh): 5.6 h on 60 vCPUs (Intel Xeon).", "Together these used 336 vCPU-hours."]}}